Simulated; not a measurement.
{"formula": "WRu3", "space_group": "Pmm2", "property": "band gap", "method": {"name": "HSE06, without phonons or spin–orbit coupling", "program": "dft", "known_error": "In our tests HSE06 closed several narrow gaps, of up to 0.3 eV, and an optical one of 0.75 eV. A zero can also be false where the real crystal has a lower symmetry."}, "caution": "The crystal's structure or ground state is in some doubt; see the notes after the results.", "structure": {"cell": {"a": 2.76, "b": 4.34, "c": 4.704}, "sites": [["W", "1a", 0, 0, 0], ["Ru", "1b", 0, 0.5, 0.3389], ["Ru", "1c", 0.5, 0, 0.4891], ["Ru", "1d", 0.5, 0.5, 0.8341]], "relaxed_in": "r²SCAN", "starting_structure": "a calculated one from the Alexandria database"}, "values": {"band_gap_eV": 0.0, "band_gap_with_spin_orbit_eV": null}, "ground_state": {"method": "r²SCAN", "program": "dft", "energy_above_hull_meV_per_atom": 40, "band_gap_eV": 0.0, "band_gap_with_spin_orbit_eV": 0.0, "magnetic_order": "none"}, "notes_on_the_results": {"notes": ["HSE06 with spin–orbit coupling wasn't run, since so plain a metal would have no gap with it either.", "The remaining notes are on the crystal's structure and ground state.", "The crystal lies 40 meV per atom above another structure of this formula, one from the Materials Project in space group P6_3/mmc."]}, "run_times": {"this_property": ["HSE06 single point with band energies (4 atoms, 300 k-points, bands at 9 k-points): 84 s on 16 vCPUs (AMD EPYC)."]}}